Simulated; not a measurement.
{"formula": "Ti2FeNiSb2", "space_group": "R3m", "property": "Seebeck coefficient against doping and temperature", "of": {"carriers": "electrons"}, "method": {"name": "Boltzmann equation at a constant relaxation time, on HSE06's bands with spin–orbit coupling", "program": "The DFT code and BoltzTraP2 26.3.1", "known_error": "In our only tests with gaps over 1 eV in r²SCAN, on three oxides and TiCoSb, whose gaps reach 2.2 eV, it fell short of all 14 measured coefficients, typically by a third. Our tests had bands that were fitted to HSE06's levels at fewer k-points."}, "notes": ["In an intermetallic compound of a transition metal, HSE06 can make the gap far too wide.", "Each mass is that of one parabolic band with as many electrons and the same conductivity or Seebeck coefficient. Those are of the electrons alone, and count the undoped crystal's own among them.", "The values without an axis are for grains of all orientations side by side.", "While one sign of carrier conducts, the coefficient depends on how the relaxation time changes with energy, and not on its length. The second set of values has scattering in proportion to the density of states, which in doped crystals missed measurements by more, nearly always falling short, and sometimes had the wrong sign.", "Doping only moves the Fermi level in the static crystal's bands, which is crude at 10²¹ per cm³. Phonon drag and polarons are left out, and whether the crystal can be so doped or so heated isn't calculated."], "caution": "Some of these results are doubtful; see the notes after them.", "structure": {"cell": {"a": 4.176, "c": 20.228}, "sites": [["Ti", "3a", 0, 0, 0], ["Ti", "3a", 0, 0, 0.4927], ["Fe", "3a", 0, 0, 0.1182], ["Ni", "3a", 0, 0, 0.6221], ["Sb", "3a", 0, 0, 0.2447], ["Sb", "3a", 0, 0, 0.7483]], "relaxed_in": "r²SCAN", "starting_structure": "a calculated one from the Materials Project"}, "values": {"net_doping_per_cm3": [1e+18, 1e+19, 1e+20, 1e+21], "seebeck_coefficient_microvolt_per_K": {"300 K": [-734, -536, -340, -163], "600 K": [-816, -618, -420, -225], "900 K": [-809, -647, -449, -250]}, "seebeck_coefficient_with_scattering_by_density_of_states_microvolt_per_K": {"300 K": [-638, -440, -248, -100], "600 K": [-768, -570, -374, -193], "900 K": [-760, -628, -431, -239]}, "seebeck_coefficient_by_axis_microvolt_per_K": {"a": {"300 K": [-724, -526, -330, -155], "600 K": [-812, -614, -416, -223], "900 K": [-813, -648, -450, -253]}, "c": {"300 K": [-754, -556, -360, -178], "600 K": [-823, -624, -426, -228], "900 K": [-801, -644, -446, -246]}}, "conductivity_over_relaxation_time_1e18_per_ohm_m_s": {"300 K": [0.015, 0.15, 1.5, 13], "600 K": [0.011, 0.11, 1.1, 10], "900 K": [0.0095, 0.092, 0.92, 8.8]}, "conductivity_over_relaxation_time_by_axis_1e18_per_ohm_m_s": {"a": {"300 K": [0.015, 0.15, 1.5, 13], "600 K": [0.011, 0.11, 1.0, 9.8], "900 K": [0.0089, 0.087, 0.86, 8.3]}, "c": {"300 K": [0.015, 0.15, 1.5, 14], "600 K": [0.012, 0.12, 1.2, 12], "900 K": [0.011, 0.1, 1.0, 9.9]}}, "undoped_seebeck_coefficient_microvolt_per_K": {"900 K": 248}, "undoped_seebeck_coefficient_with_scattering_by_density_of_states_microvolt_per_K": {"900 K": 473}, "undoped_seebeck_coefficient_by_axis_microvolt_per_K": {"a": {"900 K": 210}, "c": {"900 K": 305}}, "undoped_conductivity_over_relaxation_time_1e18_per_ohm_m_s": {"900 K": 0.0026}, "undoped_conductivity_over_relaxation_time_by_axis_1e18_per_ohm_m_s": {"a": {"900 K": 0.0023}, "c": {"900 K": 0.0031}}, "undoped_carriers_of_each_sign_per_cm3": {"900 K": 1e+17}, "fermi_level_above_the_conduction_band_bottom_eV": {"300 K": [-0.15, -0.09, -0.03, 0.04], "600 K": [-0.37, -0.25, -0.13, 0.0], "900 K": [-0.6, -0.43, -0.25, -0.06]}, "conductivity_mass_in_electron_masses": {"300 K": [1.9, 1.9, 1.9, 2.2], "600 K": [2.5, 2.5, 2.5, 2.7], "900 K": [3.1, 3.1, 3.1, 3.2]}, "seebeck_mass_in_electron_masses": {"300 K": [6.4, 6.4, 6.5, 6.9], "600 K": [6.1, 6.1, 6.1, 5.9], "900 K": [5.1, 5.1, 5.1, 4.9]}, "highest_power_factor_over_relaxation_time_1e10_W_per_m_K2_s": {"300 K": 35, "600 K": 53, "900 K": 55}, "doping_at_that_power_factor_per_cm3": {"300 K": 1e+21, "600 K": 1e+21, "900 K": 1e+21}, "seebeck_coefficient_at_that_power_factor_microvolt_per_K": {"300 K": -163, "600 K": -225, "900 K": -250}, "gap_of_these_bands_eV": 1.5}, "ground_state": {"method": "r²SCAN", "program": "dft", "energy_above_hull_meV_per_atom": 0, "magnetic_order": "none"}, "notes_on_the_results": {"notes": ["HSE06's levels were calculated at every k-point. A rough fit to them, from r²SCAN's bands, served only to choose the first of those k-points.", "The bands have a gap of 1.50 eV, against a gap of 1.09 eV in r²SCAN with spin–orbit coupling.", "Within 0.3 eV of their bottom, the conduction bands have minima at a point near k = (0, 0.31, 1.46) (6 valleys), at a point near k = (0.26, 0.26, 1.5) (6 valleys, in one spin–orbit branch, 0.03 eV higher) and at the zone-boundary point k = (0.5, 0, 0.5) (3 valleys, in one spin–orbit branch, 0.16 eV higher). Here k is in the reciprocal axes of the conventional cell. Valleys with a barrier of under 15 meV between them count as one. Where the coupling parts the spins, a valley that is named for a point may lie beside it. Where two bands cross, the interpolation can make the crossing look like a valley.", "The sums count the calculated bands' states within 1.2 eV of the band edges, with BoltzTraP2's limit on the Fermi function's argument (fd._FD_XMAX) set to 60. For the second set, our script finds the mean squared velocity at each energy in bins of 0.005 meV, on up to eight randomly shifted k-meshes.", "BoltzTraP2 interpolated the bands from 337 k-points that symmetry leaves distinct, and misses further points near the edges by about 1 meV. As a check, the sums were repeated with those further points in the interpolation, with other random shifts. That changes the given tables of Seebeck coefficients and conductivities by 1% or less, with a coefficient's size taken as at least 86 μV/K and at most 500.", "The undoped crystal's own electrons and holes change the coefficient by 10 μV/K or more up to 10¹⁸ per cm³ at 900 K, and the second set's often at heavier doping and lower temperature too. Those values hang on the gap, and on giving electrons and holes the same relaxation time.", "The undoped values hang on the gap, and the coefficient above all on the assumption that electrons and holes have the same relaxation time. At 300 and 600 K so few carriers cross the gap that they aren't given.", "The highest power factor is sought among the dopings of 10¹⁷ to 10²¹ per cm³ that give the coefficient the carriers' own sign, and leave the Fermi level within 0.5 eV of the gap. At 300, 600 and 900 K it is still rising at one of those limits.", "The remaining notes are on the crystal's structure and ground state.", "Without spin–orbit coupling, a narrow gap in r²SCAN of a compound of Sb, Te, Hg or Tl can be too wide as well as too narrow."]}, "run_times": {"this_property": ["r²SCAN+SOC single point with band energies, 5 runs (6 atoms, 108 k-points): from 11 s (bands at 59 k-points) to 26 s (bands at 109 k-points) on 16 vCPUs (AMD EPYC), summing to 78 s.", "r²SCAN+SOC single point with band energies, 2 runs (6 atoms, 108 k-points): 11 s (bands at 3 k-points) and 14 s (bands at 8 k-points) on 4 vCPUs (AMD EPYC).", "Gaussian-process model of a hybrid's correction to the bands, 4 runs: 2 to 8 s each on 4 vCPUs (Intel Xeon), summing to 19 s.", "HSE06+SOC single point with band energies, 3 runs (6 atoms, 32 k-points, light settings): from 83 s (bands at 20 k-points) to 2.3 min (bands at 28 k-points) on 16 vCPUs (AMD EPYC), summing to 5.5 min.", "HSE06+SOC single point with band energies, 4 runs (6 atoms, 32 k-points, light settings): from 47 s (bands at 4 k-points) to 11 min (bands at 189 k-points) on 16 vCPUs (Intel Xeon), summing to 24 min.", "BoltzTraP2, band interpolation and Boltzmann transport, 2 runs (6 atoms, 22 bands): 47 s (377 irreducible k-points) and 50 s (337 irreducible k-points) on 4 vCPUs (AMD EPYC).", "BoltzTraP2, band interpolation and search for valleys (6 atoms, 22 bands, 337 irreducible k-points): 7 s on 4 vCPUs (AMD EPYC).", "Together these used 8.4 vCPU-hours."]}}